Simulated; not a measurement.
{"formula": "Bi2(SO4)3", "space_group": "C2/c", "property": "band gap under pressure", "method": {"name": "r²SCAN, from cells of slightly less and more volume with the shape and atoms relaxed, at 0 K", "program": "dft", "known_error": "In our tests of r²SCAN on nine mostly stiff crystals without moments, the gap's dE/d ln V was on average 1.0 eV from the measured one and its dE/dP 7 meV per GPa, though a soft crystal's error per GPa can be many times that."}, "notes": ["The slopes leave out spin–orbit coupling, which can change them.", "The remaining notes are on the crystal's structure and ground state.", "With spin–orbit coupling a gap in r²SCAN is usually too narrow, so it needn't be nearer the real one than the gap without."], "caution": "Some of these results are doubtful; see the notes after them.", "structure": {"cell": {"a": 17.426, "b": 6.807, "c": 8.354, "beta": 101.53}, "sites": [["Bi", "8f", 0.1498, 0.1051, 0.0527], ["S", "4e", 0, 0.9295, 0.25], ["S", "8f", 0.189, 0.4088, 0.6937], ["O", "8f", 0.0214, 0.1906, 0.8993], ["O", "8f", 0.0693, 0.0559, 0.2439], ["O", "8f", 0.1425, 0.409, 0.166], ["O", "8f", 0.1517, 0.2544, 0.5847], ["O", "8f", 0.1982, 0.3522, 0.8698], ["O", "8f", 0.2285, 0.056, 0.3261]], "relaxed_in": "r²SCAN", "starting_structure": "a calculated one from the Materials Project"}, "values": {"gap_slope_with_pressure_meV_per_GPa": 23.4, "gap_slope_with_log_volume_eV": -0.88, "least_direct_gap_slope_with_log_volume_eV": null, "hydrostatic_bulk_modulus_GPa": 37.8}, "ground_state": {"method": "r²SCAN", "program": "dft", "energy_above_hull_meV_per_atom": 0, "band_gap_eV": 5.03, "band_gap_with_spin_orbit_eV": 3.91, "magnetic_order": "none"}, "notes_on_the_results": {"notes": ["With 2% less and more volume (steps of 0.02 in ln V), and the shape and atoms relaxed, the pressure changes by +0.86 and −0.65 GPa, which is a bulk modulus of 37.8 GPa. Each 1% of volume changes a by 0.25%, b by 0.17% and c by 0.58%, and the angles too.", "The r²SCAN gap changes by +17 meV when squeezed and by −19 meV when stretched, so dE/d ln V is −0.88 eV and dE/dP is 23.4 meV per GPa.", "The least direct gap changes by +8 meV when squeezed and by +1 meV when stretched. Those make no single slope. The squeezed side alone gives a dE/d ln V of −0.38 eV and the stretched side 0.04, and neither counts as a result.", "A slope of under 1 eV in the volume is within the method's error, so even its sign is unsure.", "The remaining notes are on the crystal's structure and ground state.", "Learned potentials relaxed some other structures of this formula and put them higher, and DFT didn't calculate them, so one may still be lower.", "Without spin–orbit coupling, a wide gap in r²SCAN of an oxide of Bi is typically within about 10% of the measured edge of absorption."]}, "run_times": {"this_property": ["r²SCAN relaxation in a fixed cell, 7 runs (34 atoms, 100 k-points): from 49 s (5 steps) to 2.4 min (6 steps) on 16 vCPUs, summing to 9.5 min.", "r²SCAN single point with band energies, 3 runs (34 atoms, 30 k-points, bands at 34 k-points): 10 to 11 s each on 16 vCPUs (AMD EPYC), summing to 32 s.", "Together these used 2.7 vCPU-hours."]}}